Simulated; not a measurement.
{"formula": "GeS2", "space_group": "Fdd2", "property": "refractive index and optical absorption", "method": {"name": "r²SCAN+rVV10 by independent particles, moved to HSE06's gap, without excitons, local fields, phonons or spin–orbit coupling", "program": "dft", "known_error": "In our tests on 54 crystals with direct gaps over 1.2 eV, it missed the refractive index measured below the gap by 3% on average, while Abbe numbers were about a quarter too high, and absorption near the edge was often only half the measured."}, "notes": ["The onsets share the error of HSE06's gap. In our tests on 150 semiconductors to which it gave 1 to 4 eV, HSE06 missed the measured gap by 0.3 eV on average, and was up to about 1 eV too narrow in ionic ones.", "Coordinates of k are in the reciprocal axes of the conventional cell.", "The remaining notes are on the crystal's structure and ground state.", "The gap in r²SCAN+rVV10 is typically 20 to 30% too narrow, by our tests."], "structure": {"cell": {"a": 11.76, "b": 22.523, "c": 6.891}, "sites": [["Ge", "8a", 0, 0, 0], ["Ge", "16b", 0.1241, 0.1124, 0.2663], ["S", "16b", 0.0498, 0.4258, 0.3033], ["S", "16b", 0.0597, 0.3717, 0.8171], ["S", "16b", 0.0908, 0.2712, 0.4115]], "relaxed_in": "r²SCAN+rVV10", "starting_structure": "a calculated one from the Materials Project"}, "values": {"refractive_index_at_long_wavelengths": 2.26, "electronic_permittivity": 5.1, "refractive_index_at_589_nm": 2.36, "refractive_index_at_589_nm_by_polarisation": {"along a": 2.38, "along b": 2.38, "along c": 2.32}, "birefringence_at_long_wavelengths": 0.052, "birefringence_at_589_nm": 0.065, "abbe_number": 17, "onset_of_direct_absorption_at_1_per_μm_eV": 3.62, "onset_above_band_gap_eV": 0.09, "onset_of_direct_absorption_at_10_per_μm_eV": 3.98, "direct_absorption_at_589_nm_per_μm": 0, "efficiency_of_an_ideal_solar_cell_0.5_μm_thick_by_direct_absorption_percent": 0.8}, "measured": ["Measured: refractive index 2.3 (orthorhombic, single crystal, greatest principal value, yellow light).", "Measured: refractive index 2.25 (orthorhombic, single crystal, least principal value, yellow light)."], "ground_state": {"method": "r²SCAN+rVV10", "program": "dft", "energy_above_hull_meV_per_atom": 7, "magnetic_order": "none"}, "notes_on_the_results": {"notes": ["Every transition is moved up by 0.78 eV, which makes the least direct gap 3.61 eV, as in HSE06. The band gap in HSE06 is 3.53 eV, and without phonons nothing is absorbed between the two.", "The transition across r²SCAN+rVV10's least direct gap, at a point near k = (0, 0.25, 0.2), is weak: its Kane energy 2|p|²/m is 0.05 eV, as a mean over polarisations (0.16 along a, 0.00 along b and 0.00 along c). The first transition at that point whose mean Kane energy is 1 eV or more lies 0.92 eV higher.", "The polarisations' onsets lie close together: their spread, from where one reaches 1 per μm to where all do, is 0.03 eV.", "Up to 11 eV, the mean ε₂, smoothed, has peaks of 3.8 at 4.7 eV and 8.9 at 6.3 eV.", "The remaining notes are on the crystal's structure and ground state.", "The crystal lies 7 meV per atom above another structure of this formula, a measured one (COD 1528803) in space group I-42d."]}, "run_times": {"this_property": ["HSE06 single point with band energies (18 atoms, 20 k-points, bands at 6 k-points): 2.4 min on 16 vCPUs (AMD EPYC).", "r²SCAN+rVV10 single point with independent-particle optics, 2 runs (18 atoms, 48 k-points): 52 s (1 k-point for the optics, 37 empty bands) and 6.8 min (83 empty bands) on 4 vCPUs (AMD EPYC).", "Together these used 68 vCPU-minutes."]}}